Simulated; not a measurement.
{"formula": "Ni9Cu2Ga", "space_group": "P4/mmm", "property": "Bader charges", "method": {"name": "r²SCAN, with Bader's analysis of the density", "program": "our DFT code", "known_error": "In our tests on over 100 crystals, our DFT code's and VASP's mean charges of an element differed by 0.01 e in the median, and by about 0.3 e at most, in perchlorates, where our DFT code's match a calculation with all the electrons."}, "notes": ["Sites are numbered by element in the order of the structure's list, and are given only where an element's atoms differ by 0.05 e or more.", "A Bader charge is not an oxidation state: in a salt it's usually smaller, and in an alloy it also counts how the atoms share the space.", "Our own script averages the atoms' charges, and gives any maximum of the density on a bond between two like atoms of a non-metal or metalloid to those atoms.", "Electrons between the atoms, as in an electride, count as an atom's unless the density has a maximum there.", "The remaining notes are on the crystal's structure and ground state.", "r²SCAN can give a metal moments that are too large, or that the real one lacks, and can choose the wrong order."], "structure": {"cell": {"a": 3.514, "c": 10.516}, "sites": [["Ni", "1a", 0, 0, 0], ["Ni", "2e", 0, 0.5, 0.5], ["Ni", "2g", 0, 0, 0.3344], ["Ni", "4i", 0, 0.5, 0.1691], ["Cu", "2h", 0.5, 0.5, 0.3351], ["Ga", "1c", 0.5, 0.5, 0]], "relaxed_in": "r²SCAN", "starting_structure": "a calculated one from the Alexandria database"}, "values": {"mean_charges_e": {"Ni": -0.06, "Cu": 0.05, "Ga": 0.45}, "charges_of_unlike_sites_e": {"Ni1": -0.15, "Ni2": -0.02, "Ni3": -0.02, "Ni4": -0.08}, "mean_basin_volumes_Å3": {"Ni": 10.9, "Cu": 10.5, "Ga": 10.8}}, "ground_state": {"method": "r²SCAN", "program": "our DFT code", "energy_above_hull_meV_per_atom": 42, "magnetic_order": "ferromagnetic"}, "run_times": {"this_property": ["Our DFT code, r²SCAN single point with Bader charges (12 atoms, 726 k-points, spin-polarised): 49 s on 16 vCPUs (AMD EPYC)."]}}